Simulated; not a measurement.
{"formula": "BaAu2SiSe3S", "space_group": "P1", "property": "infrared spectrum", "method": {"name": "r²SCAN+rVV10, from the harmonic vibrations at Γ and the Born charges, with the response to a field in r²SCAN", "program": "dft", "known_error": "In our tests of r²SCAN on 200 measured infrared and Raman lines of 41 crystals, half of the frequencies were within 1.6% and nine in ten within 7%, soft ones worst, but no intensity was compared with a measurement."}, "notes": ["By symmetry, the optical modes are 21A, seen in both Raman and infrared spectra.", "Only a few kinds of bond are examined in naming a mode's motion, so it may also stretch others.", "The lines are at their harmonic, transverse frequencies. Stability away from Γ wasn't calculated. Intensities are areas, averaged over directions and for a mole of the formula as it's written. A relative one has the largest as 100. Only the main shares of the kinetic energy are given.", "The values leave out spin–orbit coupling."], "caution": "Some of these results are doubtful; see the notes after them.", "structure": {"cell": {"a": 6.518, "b": 6.527, "c": 6.517, "alpha": 74.21, "beta": 60.23, "gamma": 60.78}, "sites": [["Ba", "1a", 0, 0, 0], ["Au", "1a", 0.1731, 0.3166, 0.3244], ["Au", "1a", 0.8344, 0.6671, 0.6837], ["Si", "1a", 0.4877, 0.5002, 0.5113], ["Se", "1a", 0.4648, 0.5118, 0.1677], ["Se", "1a", 0.5375, 0.8301, 0.4942], ["Se", "1a", 0.8411, 0.1634, 0.5232], ["S", "1a", 0.1521, 0.4924, 0.8264]], "relaxed_in": "r²SCAN+rVV10", "starting_structure": "a calculated one from the Open Quantum Materials Database"}, "values": {"infrared_active_lines": 21, "strongest_line_cm-1": 392, "its_intensity_km_per_mol": 467, "total_intensity_km_per_mol": 1544, "highest_polar_longitudinal_frequency_cm-1": 498, "lines": [{"frequency_cm-1": 29, "symmetry": "A", "relative_intensity": 4, "raman_active": true, "kinetic_energy": "Ba 55%, Au 21%, Se 20%"}, {"frequency_cm-1": 33, "symmetry": "A", "relative_intensity": 4, "raman_active": true, "kinetic_energy": "Ba 49%, Au 26%, Se 23%"}, {"frequency_cm-1": 48, "symmetry": "A", "relative_intensity": 0, "raman_active": true, "kinetic_energy": "Au 83%"}, {"frequency_cm-1": 60, "symmetry": "A", "relative_intensity": 2, "raman_active": true, "kinetic_energy": "Au 48%, Ba 37%"}, {"frequency_cm-1": 68, "symmetry": "A", "relative_intensity": 2, "raman_active": true, "kinetic_energy": "Au 80%, Se 16%"}, {"frequency_cm-1": 84, "symmetry": "A", "relative_intensity": 0, "raman_active": true, "kinetic_energy": "Au 99%"}, {"frequency_cm-1": 87, "symmetry": "A", "relative_intensity": 10, "raman_active": true, "kinetic_energy": "Se 49%, Au 17%, Ba 15%"}, {"frequency_cm-1": 109, "symmetry": "A", "relative_intensity": 11, "raman_active": true, "kinetic_energy": "Se 64%, Ba 26%"}, {"frequency_cm-1": 111, "symmetry": "A", "relative_intensity": 14, "raman_active": true, "kinetic_energy": "Se 51%, Ba 35%"}, {"frequency_cm-1": 119, "symmetry": "A", "relative_intensity": 4, "raman_active": true, "kinetic_energy": "Se 83%"}, {"frequency_cm-1": 138, "symmetry": "A", "relative_intensity": 3, "raman_active": true, "kinetic_energy": "Se 72%, S 17%"}, {"frequency_cm-1": 157, "symmetry": "A", "relative_intensity": 0, "raman_active": true, "kinetic_energy": "Se 57%, S 18%"}, {"frequency_cm-1": 178, "symmetry": "A", "relative_intensity": 14, "raman_active": true, "kinetic_energy": "S 55%, Se 39%"}, {"frequency_cm-1": 193, "symmetry": "A", "relative_intensity": 2, "raman_active": true, "kinetic_energy": "Se 96%"}, {"frequency_cm-1": 204, "symmetry": "A", "relative_intensity": 3, "raman_active": true, "kinetic_energy": "Se 77%, Au 17%"}, {"frequency_cm-1": 226, "symmetry": "A", "relative_intensity": 7, "raman_active": true, "kinetic_energy": "Se 67%, Au 32%"}, {"frequency_cm-1": 253, "symmetry": "A", "relative_intensity": 3, "raman_active": true, "kinetic_energy": "Se 48%, S 37%"}, {"frequency_cm-1": 313, "symmetry": "A", "relative_intensity": 8, "raman_active": true, "kinetic_energy": "S 86%"}, {"frequency_cm-1": 392, "symmetry": "A", "relative_intensity": 100, "raman_active": true, "kinetic_energy": "Si 82%, Se 16%"}, {"frequency_cm-1": 408, "symmetry": "A", "relative_intensity": 54, "raman_active": true, "kinetic_energy": "Si 83%, Se 16%"}, {"frequency_cm-1": 483, "symmetry": "A", "relative_intensity": 84, "raman_active": true, "kinetic_energy": "Si 62%, S 36%", "motion": "stretches Si–S"}]}, "ground_state": {"method": "r²SCAN+rVV10", "program": "dft", "energy_above_hull_meV_per_atom": 46, "magnetic_order": "none"}, "notes_on_the_results": {"notes": ["The second strongest line, at 483 cm⁻¹, is 84% as strong as the strongest, so a small error could make them change places.", "The Born charges, as means over directions and each element's atoms, are 2.90 for Ba, 0.47 for Au, 2.58 for Si, −1.55 for Se and −1.78 for S. A line's dipole needn't follow from the mean Born charges, since their principal values run from 2.24 to 3.41 for Ba, from −0.07 to 1.00 for Au, from 1.68 to 3.37 for Si, from −2.08 to −1.13 for Se and from −2.46 to −1.29 for S.", "The remaining notes are on the crystal's structure and ground state.", "At its size, the gap in r²SCAN+rVV10 is typically 20 to 40% too narrow, by our tests, and can be under half the real one."]}, "run_times": {"this_property": ["r²SCAN+rVV10 finite-difference Γ-point phonons with their ground state (8 atoms, 5×5×5 k-mesh): 3.8 min on 16 vCPUs (AMD EPYC).", "r²SCAN DFPT permittivity and Born charges with their ground state (8 atoms, 5×5×5 k-mesh, further k-points of its own for the field's response): 67 s on 16 vCPUs (AMD EPYC).", "Together these used 79 vCPU-minutes."]}}